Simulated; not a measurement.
{"material": "A free film of rutile (P4₂/mnm) TiO2 with (101) faces, 6 layers of cations thick, in a 2×1 cell, at its crystal's own lattice, with 2 × (HF taken up) on each face of the cell", "series": ["A free film of rutile (P4₂/mnm) TiO2 with (101) faces, 6 layers of cations thick, in a 2×1 cell, at its crystal's own lattice, with both faces ended alike. What changes is the ending.", "A free film of a compound in the phase rutile (P4₂/mnm) with (101) faces, 6 layers of cations thick, in a 2×1 cell, at its crystal's own lattice, with 2 × (HF taken up) on each face of the cell. What changes is the compound.", "A free film of rutile (P4₂/mnm) TiO2 with (101) faces, 6 layers of cations thick, in a 2×1 cell, at its crystal's own lattice, with n × (HF taken up) on each face of the cell. What changes is the number n."], "method": "Plane-wave PAW DFT in VASP 6.6.1, with static nuclei and a 600 eV cutoff, on a neutral periodic film of Ti24O48F4H4 with 14 Å of vacuum and a dipole correction. It was cut from the crystal's r²SCAN+rVV10 structure (indexed on a cell of 4.584, 4.584 and 2.951 Å at 90.0°, 90.0° and 90.0°), with a face of 9.168 × 5.451 Å at 90.0°. Energies are on a 1×2 k-mesh that is shifted off Γ. Levels are on a 2×2 one with Γ, which can miss a band's edge, and so are HSE06's energies, as differences from r²SCAN+rVV10's. One-shot HSE06 is HSE06's energy and levels on r²SCAN+rVV10's orbitals, without self-consistency. There is no vibrational energy, substrate or electrode. The learned potential PET-MAD, with an electrostatic term of ours, relaxed 572 arrangements of a face on 1 cut of the crystal, with the inside held, and then 48 whole films. It also relaxed 2 starts made from the forms that like films take at another thickness or strain, in a smaller cell or in a like compound. With steps from PET-MAD, r²SCAN+rVV10 relaxed 3 structures, and this is the lowest that keeps the phase. The others ended +0.03 and +0.06 eV from it. No larger cell was searched, and no other phase unless this film or a like one fell into it. Its cations were cut only as they can be in the face's smallest cell. Every atom was free, with no symmetry. The other functionals' values are single points on that structure and on its crystal's. By our own marks, a film keeps its phase if at most a twentieth of its middle layers' bonds break, as few are new, and as vectors they lie within 0.35 Å of the crystal's on average. A bond that moves by over 1.2 Å counts as broken.", "known_errors": ["We have no measured energy for this sort of ending.", "The crystals' ionisation energies in HSE06, one-shot or self-consistent, against 9 from photoemission on oxides and GaN: 7% off on average (our mark is 10%), and 3 are too large in size; the changes between them are 71% off (mark 50%), and 24 of 27 go the right way. This missed our marks.", "A search with twice the effort, from another seed, found a lower form, by over 0.02 J/m², in 3 of 34 films with an ending or moved ions that keep their phase. The largest gain was 0.09 J/m², or 8% of their mean surface energy.", "The records give the forms so found, but a film with no such start may have missed as much.", "With hydrogen on the faces, the levels depend on which of several nearly tied arrangements is lowest. In 33 of our first 94 watered films with several forms, those within 0.1 eV of each other differed by over 0.5 eV in the vacuum's step, and by up to 1.9 eV, or 30% of an ionisation energy.", "In PBEsol, Quantum ESPRESSO's energies for each area differ from VASP's by 1.1% on average, in 82 of our bare films.", "On average over the 83 of our bare TiO2 films that had both, one-shot HSE06 differs from self-consistent HSE06 by 1.2% in the energy for each area, -0.04 eV (-0.4%) in the ionisation energy and +0.40 eV (+10.1%) in the gap.", "All these functionals put the anatase, brookite and α-PbO₂-type crystals under rutile, but calorimetry has the first two 27 and 7 meV per cation over it (Ranade et al., 2002), so comparisons of TiO2's phases are biased against rutile."], "thickness_at_the_crystal's_density_nm": 1.49, "r²SCAN+rVV10_phase": "Of the 72 bonds that its middle has as cut, it has broken 0, and it has made 0 new. As vectors they lie 0.10 Å from the crystal's. The coordination there is 5.9. So it keeps its phase.", "energies": {"about": "The film's energy over that of its crystal and the gases, for the area of its two faces, so it's their mean. The cell takes up 4 HF, as free molecules at 0 K.", "surface_energy_J_per_m2": {"r²SCAN+rVV10": 0.161, "r²SCAN": 0.004, "PBEsol": -0.033, "LDA": -0.015, "one-shot HSE06": -0.022}, "the_compound's_usual_phase": "rutile (P4₂/mnm)", "the_film's_energy_over_that_phase's_crystal_and_the_gases_meV_per_cation": {"r²SCAN+rVV10": 41.8, "r²SCAN": 1.1, "PBEsol": -8.6, "LDA": -4.0, "one-shot HSE06": -5.7}, "coverage": "4.00 × (HF taken up) per nm²", "energy_of_the_change_from_the_bare_film_eV": {"for": "each (HF taken up)", "r²SCAN+rVV10": -2.03, "r²SCAN": -1.925, "PBEsol": -1.812, "LDA": -2.151, "one-shot HSE06": -1.756, "methods_agree_on_the_sign": "yes"}}, "r²SCAN+rVV10_stress": {"about": "The film's stress beyond its crystal's, as the mean of its two faces. It's positive where a face would shrink, and x is along the cell's first axis.", "surface_stress_N_per_m": {"xx": -0.34, "yy": 0.01, "xy": 0.03}}, "levels_eV": {"the_top's_vacuum_over_the_bottom's": {"r²SCAN+rVV10": 0.0, "r²SCAN": 0.0, "PBEsol": 0.0, "LDA": 0.0}, "about_the_edges": "Against the vacuum beside each face. The film's own edges are its last filled and first empty levels, wherever in the film they lie. The crystal's edges are those of the bulk, placed by the mean potential at the middle layers' cations, so they leave out surface states and confinement.", "the_film's_own_edges": {"r²SCAN+rVV10": {"top": {"ionisation_energy": 7.8, "electron_affinity": 5.34}, "bottom": {"ionisation_energy": 7.81, "electron_affinity": 5.35}, "gap": 2.46}, "one-shot HSE06": {"top": {"ionisation_energy": 8.5, "electron_affinity": 4.44}, "bottom": {"ionisation_energy": 8.5, "electron_affinity": 4.44}, "gap": 4.06}}, "the_crystal's_edges": {"r²SCAN+rVV10": {"top": {"ionisation_energy": 7.71, "electron_affinity": 5.51}, "bottom": {"ionisation_energy": 7.71, "electron_affinity": 5.51}, "gap": 2.2}, "one-shot HSE06": {"top": {"ionisation_energy": 8.39, "electron_affinity": 4.59}, "bottom": {"ionisation_energy": 8.4, "electron_affinity": 4.59}, "gap": 3.81}}, "change_in_the_crystal's_ionisation_energy_from_the_bare_film_as_the_faces'_mean": {"r²SCAN+rVV10": 0.82, "one-shot HSE06": 0.81, "methods_agree_on_the_sign": "yes"}}, "r²SCAN+rVV10_structure": {"about": "Coordinations are Hoppe's effective ones, with their weighted bond lengths. An anion's charge is Bader's, with its hydrogens'. A face's anions are those down to 1.2 Å under its outer layer of cations.", "space_group_within_0.05_A": "P-1", "its_cut_leaves_two_like_faces": true, "the_crystal": {"coordination": 6.0, "bond_A": 1.954, "bader_charge_e": 2.37, "anions": ["8 O on 3 cations at 1.95 Å, -1.18 e"]}, "layers_of_cations_from_the_top": {"coordination": [4.6, 5.7, 5.9, 5.9, 5.7, 4.6], "bond_A": [1.882, 1.942, 1.952, 1.952, 1.942, 1.882], "bader_charge_e": [2.33, 2.35, 2.36, 2.36, 2.35, 2.33]}, "spacings_between_them_A": [2.448, 2.525, 2.447, 2.526, 2.448], "their_changes_from_the_crystal's_percent": [-1.3, 1.8, -1.4, 1.8, -1.3], "each_face's_anions_and_any_foreign_ones_inside": {"top": ["2 F on 1 cation at 1.83 Å, -0.68 e", "2 O on 2 cations at 1.81 Å, -1.05 e", "4 O on 3 cations at 1.99 Å, -1.18 e", "2 OH on 2 cations at 2.02 Å, -0.61 e"], "bottom": ["2 F on 1 cation at 1.83 Å, -0.68 e", "2 O on 2 cations at 1.81 Å, -1.05 e", "4 O on 3 cations at 1.99 Å, -1.18 e", "2 OH on 2 cations at 2.02 Å, -0.61 e"]}, "cell_A": [[9.168, 0.0, 0.0], [0.0, 5.451, 0.0], [0.0, 0.0, 29.7]], "fractional_positions": {"F": "0.3619 0.4065 0.7643; 0.8856 0.9063 0.7643; 0.1123 0.4890 0.2357; 0.6360 0.9890 0.2357", "H": "0.7172 0.8044 0.7526; 0.5302 0.3049 0.7525; 0.4677 0.0904 0.2475; 0.2806 0.5909 0.2474", "O": "0.6026 0.2101 0.7354; 0.6449 0.7099 0.7354; 0.1522 0.7295 0.7321; 0.0952 0.2293 0.7320; 0.3497 0.1415 0.6843; 0.4084 0.6495 0.6843; 0.8978 0.6412 0.6842; 0.8391 0.1488 0.6842; 0.1569 0.4359 0.6511; 0.0906 0.9349 0.6510; 0.5987 0.9209 0.6484; 0.6490 0.4207 0.6484; 0.3425 0.8523 0.6007; 0.9057 0.3516 0.6007; 0.4002 0.3469 0.5994; 0.8481 0.8461 0.5992; 0.1515 0.1333 0.5677; 0.0962 0.6331 0.5673; 0.5935 0.6313 0.5672; 0.6545 0.1311 0.5670; 0.4015 0.0595 0.5167; 0.3468 0.5605 0.5167; 0.8459 0.5574 0.5164; 0.9015 0.0589 0.5163; 0.0965 0.3364 0.4837; 0.1521 0.8379 0.4836; 0.6512 0.8349 0.4833; 0.5964 0.3358 0.4833; 0.3435 0.2643 0.4330; 0.4044 0.7642 0.4328; 0.9018 0.7622 0.4327; 0.8464 0.2619 0.4323; 0.1498 0.5491 0.4008; 0.5977 0.0485 0.4006; 0.0923 0.0436 0.3994; 0.6555 0.5431 0.3993; 0.3489 0.9747 0.3516; 0.3992 0.4744 0.3516; 0.9073 0.4604 0.3490; 0.8410 0.9594 0.3489; 0.1588 0.2464 0.3158; 0.1002 0.7541 0.3158; 0.5895 0.7459 0.3157; 0.6482 0.2539 0.3157; 0.9027 0.1661 0.2680; 0.8458 0.6660 0.2679; 0.3530 0.6853 0.2647; 0.3953 0.1851 0.2646", "Ti": "0.2383 0.4477 0.7166; 0.0089 0.9473 0.7165; 0.5086 0.9369 0.7007; 0.7391 0.4361 0.7007; 0.2419 0.1440 0.6297; 0.0026 0.6425 0.6290; 0.4808 0.6293 0.6233; 0.7686 0.1280 0.6229; 0.2430 0.8545 0.5430; 0.5051 0.3427 0.5414; 0.0043 0.3535 0.5410; 0.7437 0.8423 0.5395; 0.2541 0.5525 0.4606; 0.9936 0.0409 0.4590; 0.4928 0.0520 0.4587; 0.7546 0.5401 0.4571; 0.2294 0.2674 0.3771; 0.5171 0.7662 0.3767; 0.9953 0.7526 0.3710; 0.7560 0.2511 0.3704; 0.2588 0.9592 0.2994; 0.4893 0.4585 0.2993; 0.9890 0.4480 0.2835; 0.7595 0.9477 0.2834"}}, "run_times": ["a crystal's r²SCAN+rVV10 relaxation in VASP, with steps from PET-MAD (6 atoms): 218 s on 8 vCPUs (AMD EPYC).", "a search of the faces with the learned potential PET-MAD, 5 runs (36 to 80 atoms): 163 to 393 s each on 16 vCPUs (AMD EPYC, Intel Xeon).", "a film's r²SCAN+rVV10 relaxation in VASP, with steps from PET-MAD, 9 runs (36 to 80 atoms): 621 to 2,290 s each on 16 vCPUs (AMD EPYC, Intel Xeon).", "relaxations with the learned potential PET-MAD, 3 runs (36 to 80 atoms): 23 to 43 s each on 8 vCPUs (Intel Xeon).", "a film's single points in VASP, in r²SCAN+rVV10, r²SCAN, PBEsol and the LDA, with Bader's charges by critic2, 2 runs (36 to 80 atoms): 928 to 2,290 s each on 16 vCPUs (AMD EPYC).", "a film's one-shot HSE06 single point in VASP, after one in r²SCAN+rVV10 (80 atoms): 2,639 s on 32 vCPUs (AMD EPYC).", "a crystal's single points in VASP, in r²SCAN+rVV10, r²SCAN, PBEsol and the LDA, with Bader's charges by critic2, 3 runs (6 to 12 atoms): 161 to 269 s each on 8 vCPUs (AMD EPYC).", "a crystal's one-shot HSE06 single point in VASP, after one in r²SCAN+rVV10, 3 runs (6 to 12 atoms): 209 to 368 s each on 8 vCPUs (AMD EPYC).", "a film's one-shot HSE06 single point in VASP, after one in r²SCAN+rVV10 (36 atoms): 725 s on 16 vCPUs (AMD EPYC).", "a film's HSE06 single point in VASP, after one in r²SCAN+rVV10 (36 atoms): 5,758 s on 32 vCPUs (Intel Xeon).", "a crystal's HSE06 single point in VASP, after one in r²SCAN+rVV10 (6 atoms): 2,402 s on 16 vCPUs (AMD EPYC).", "a molecule's r²SCAN+rVV10 relaxation in VASP, and its single points in the other functionals (2 atoms): 496 s on 16 vCPUs (AMD EPYC)."]}